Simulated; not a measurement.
{"title": "Cl* + H* → HCl(g), at the two atoms of one dimer (Ge–Cl and Ge–H) on Si₀.₅Ge₀.₅(001)-2×1, strained to the lattice of Si (−2.0%)", "sort": "recombinative desorption", "process": "epitaxy on Si₀.₅Ge₀.₅ from the vapour, or its doping, pretreatment or contamination", "equation": "Cl* + H* → HCl(g)", "surface": "Si₀.₅Ge₀.₅(001)-2×1, strained to the lattice of Si (−2.0%): rows of dimers, eight to a cell. It is clean but for the reacting site. The site is the two atoms of one dimer (Ge and Ge), of which the first bears Cl and the second H. In the equation, * marks a group on the surface.", "series": [{"series": "recombinative desorption, as the crystal changes (reaction: Cl* + H* → HCl(g); face: (001)-2×1; cover of the other sites: none; strain: that of growth on Si; at the two atoms of one dimer (Ge–Cl and Ge–H))", "what_changes": "the crystal", "here": "Si₀.₅Ge₀.₅"}, {"series": "recombinative desorption, as the site's atoms change (reaction: Cl* + H* → HCl(g); crystal: Si₀.₅Ge₀.₅; face: (001)-2×1; cover of the other sites: none; site: the two atoms of one dimer; strain: that of growth on Si)", "what_changes": "the site's atoms", "here": "at the two atoms of one dimer (Ge–Cl and Ge–H)"}, {"series": "recombinative desorption, as the reaction changes (crystal: Si₀.₅Ge₀.₅; face: (001)-2×1; cover of the other sites: none; site: the two atoms of one dimer; site's atoms: Ge and Ge; strain: that of growth on Si)", "what_changes": "the reaction", "here": "Cl* + H* → HCl(g), at the two atoms of one dimer (Ge–Cl and Ge–H)"}, {"series": "recombinative desorption, as the cover of the other sites changes (reaction: Cl* + H* → HCl(g); crystal: Si₀.₅Ge₀.₅; face: (001)-2×1; strain: that of growth on Si; at the two atoms of one dimer (Ge–Cl and Ge–H))", "what_changes": "the cover of the other sites", "here": "none"}, {"series": "recombinative desorption, as the site changes (reaction: Cl* + H* → HCl(g); crystal: Si₀.₅Ge₀.₅; face: (001)-2×1; cover of the other sites: none; site's atoms: Ge and Ge; strain: that of growth on Si)", "what_changes": "the site", "here": "at the two atoms of one dimer (Ge–Cl and Ge–H)"}], "method": {"slab": "The slab has 7 atomic layers, and was built, before its strain, at the weighted mean of the r²SCAN+rVV10 lattice constants of Si and Ge. Its atoms are in one fixed random arrangement, apart from the site's, and other arrangements would give other values. Its lowest two layers are held, as is the underside's ending of H. The top's reconstruction and cover were chosen, and weren't tested against others. For this record DFT relaxed all but the 64 held atoms of the slab's 146 (Ge₅₇Si₅₅H₃₃Cl), in a periodic cell of 15.37 by 15.37 Å at 90° (2.36 nm²) that is 25 Å high.", "dft": "Plane-wave PAW DFT in our DFT code, with a cutoff of 510 eV (around which the plane waves fade out), the single k-point (0.25, 0.25), Gaussian smearing of 0.02 eV and a dipole correction. Each gas is one molecule in a box, at the same cutoff. Structures were converged on r²SCAN+rVV10's own forces, to 0.03 eV/Å unless a doubt says otherwise, by our optimiser, in which a learned potential only chooses the next point. Each energy is then a single point with a search for lower electronic states, magnetic ones included. The values in HSE06-D3(BJ), rev-vdW-DF2 and RPBE are such single points on r²SCAN+rVV10's structures, and not those methods' own minima or saddles. RPBE has no dispersion term, so can put a state that dispersion binds, as it does a large adsorbed molecule, far too high.", "search": "Paths were searched with the potential PET-MAD (PET-MAD-S 1.6, learned from r²SCAN without spin), with D3(BJ) added. From 3 choices of reacting atoms it relaxed 189 poses with the bonds half made, tried to climb from 3 of them to saddles, and drove the bonds from 20 other starts, and found 23 paths, repeats included. A first search's saddle tilted like both neighbouring dimers, and lay higher, so this path is from a second, with the bare dimers tilted the other way. One of the lowest paths was then tried in DFT. Each saddle has a negative curvature in DFT, and was followed down on both sides. A lower path, or another reaction altogether, may exist.", "zero_point_terms": "They are harmonic, from the vibrations of 8 atoms at and around the reacting bonds, with all the others held. Each is for r²SCAN+rVV10's own states, and needn't suit a method whose value is between others."}, "known_errors": ["This sort of step missed our check against measurements. Against 6 measured barriers to the desorption of H₂ from Si, Ge and diamond, and of HCl and HBr from Ge, with zero-point terms added and the lowest of our mechanisms for each, r²SCAN+rVV10 was off by 0.33 eV on average (15% of their mean size), and too high in 4. On the same structures the error was 0.34 eV (15%) in HSE06-D3(BJ), 0.43 eV (19%) in rev-vdW-DF2, 0.49 eV (21%) in RPBE. Of 8 differences over 0.3 eV between those cases, r²SCAN+rVV10 had the right sign in 8, and was off by 0.63 eV (39%) on average. Most of the references rest on desorption peaks with an assumed prefactor, and are uncertain by about 15%. The largest misses, on diamond, are each for one mechanism. ", "In 94 random steps of this kind, a second search with two to four times the tries found a path more than 0.1 eV lower, or one with no barrier, in 6, where barriers averaged 1.0 eV. Six slower ones hadn't ended, and neither search can find a mechanism that wasn't among its routes.", "On our structures, mostly of non-metals, VASP's single points repeated 133 of r²SCAN+rVV10's barriers to 0.008 eV on average (1% of their mean size), and 159 reaction energies to 0.012 eV (1%). A finer k-mesh moved such values by under 0.01 eV on average (under 1%), and by 0.17 eV at most.", "Energies are electronic ones, extrapolated to no smearing, with no zero-point, thermal or entropy terms and no spin–orbit coupling. They hold for this slab and coverage, and the slab's size wasn't varied for this case."], "doubts": ["Some of these results are doubtful; see the notes after them."], "reacting_bonds": {"site_and_mechanism": "the two groups join and leave", "bonds_to_form": ["Cl146–H145"], "bonds_to_break": ["Ge12–H145"], "bonds_free_to_break_or_stay": ["Ge11–Cl146"]}, "outcome": "One saddle was found on the path. The path's largest rise is from the surface before the step to the products apart.", "values": [{"quantity": "barrier", "definition": "The energy of the saddle less that of the surface before the step. The path itself starts 0.07 eV above the latter, and no barrier between those two was calculated.", "eV": {"r²SCAN+rVV10": 1.71, "HSE06-D3(BJ)": 1.71, "rev-vdW-DF2": 1.49, "RPBE": 1.53}, "agreement": "The slab's 3 methods with dispersion span 0.22 eV, or 13% of r²SCAN+rVV10's value.", "zero_point_term_to_add_eV": {"r²SCAN+rVV10": -0.08}}, {"quantity": "reverse barrier", "definition": "The energy of the saddle less that of the path's end.", "eV": {"r²SCAN+rVV10": 0.07, "HSE06-D3(BJ)": 0.13, "rev-vdW-DF2": 0.12, "RPBE": 0.18}, "agreement": "The slab's 3 methods with dispersion span 0.06 eV.", "zero_point_term_to_add_eV": {"r²SCAN+rVV10": -0.06}}, {"quantity": "largest rise", "definition": "Each method's own largest rise from one state to a later one, between the reactants and the products, among the states that it calculated. In r²SCAN+rVV10 it's from the surface before the step to the products apart.", "eV": {"r²SCAN+rVV10": 1.87, "HSE06-D3(BJ)": 1.82, "rev-vdW-DF2": 1.52, "RPBE": 1.53}, "agreement": "The slab's 3 methods with dispersion span 0.35 eV, or 19% of r²SCAN+rVV10's value.", "zero_point_term_to_add_eV": {"r²SCAN+rVV10": -0.06}}, {"quantity": "reaction energy", "definition": "The energy of the products apart less that of the surface before the step. It's negative where the step releases energy. The surface after is the lowest of 3 relaxed forms.", "eV": {"r²SCAN+rVV10": 1.87, "HSE06-D3(BJ)": 1.82, "rev-vdW-DF2": 1.52, "RPBE": 1.21}, "agreement": "The slab's 3 methods with dispersion agree on the sign, and span 0.35 eV, or 19% of r²SCAN+rVV10's value. RPBE, without dispersion, has the same sign as r²SCAN+rVV10.", "zero_point_term_to_add_eV": {"r²SCAN+rVV10": -0.06}}, {"quantity": "reaction energy before anything leaves", "definition": "The energy of the path's end less that of the surface before the step.", "eV": {"r²SCAN+rVV10": 1.64, "HSE06-D3(BJ)": 1.58, "rev-vdW-DF2": 1.37, "RPBE": 1.35}, "agreement": "The slab's 3 methods with dispersion agree on the sign, and span 0.27 eV, or 16% of r²SCAN+rVV10's value. RPBE, without dispersion, has the same sign as r²SCAN+rVV10.", "zero_point_term_to_add_eV": {"r²SCAN+rVV10": -0.02}}, {"quantity": "desorption energy of what leaves", "definition": "The energy of the products apart less that of the path's end. It includes the surface's relaxation afterwards, and no barrier to it was searched for.", "eV": {"HSE06-D3(BJ)": 0.25, "rev-vdW-DF2": 0.15, "RPBE": -0.15}, "zero_point_term_to_add_eV": {"r²SCAN+rVV10": -0.04}}], "rate_constants": {"about": "log₁₀ of rates in s⁻¹ over one saddle at one site, by harmonic transition-state theory. Each takes its method's energies, and r²SCAN+rVV10's quantum vibrations of the atoms that the zero-point terms cover, with those under 50 cm⁻¹ raised to that. The spread is that of the methods with dispersion. It isn't the whole error, since tunnelling, other paths, anharmonic motion and the other atoms' entropy are left out. None is given where a barrier is too low for the theory, or from a molecule that the method binds by under 3kT. They haven't been checked against measurements, and aren't rates of growth or etching.", "tables": [{"of": "From the surface before the step over the saddle. The products lie above this saddle, so the whole step can be far slower.", "rates": [{"celsius": 400, "log10_per_second": {"r²SCAN+rVV10": 0.8, "HSE06-D3(BJ)": 0.8, "rev-vdW-DF2": 2.4, "RPBE": 2.1}, "spread_in_decades": 1.6}, {"celsius": 600, "log10_per_second": {"r²SCAN+rVV10": 3.6, "HSE06-D3(BJ)": 3.6, "rev-vdW-DF2": 4.9, "RPBE": 4.6}, "spread_in_decades": 1.3}, {"celsius": 800, "log10_per_second": {"r²SCAN+rVV10": 5.4, "HSE06-D3(BJ)": 5.4, "rev-vdW-DF2": 6.5, "RPBE": 6.3}, "spread_in_decades": 1.1}, {"celsius": 1000, "log10_per_second": {"r²SCAN+rVV10": 6.7, "HSE06-D3(BJ)": 6.7, "rev-vdW-DF2": 7.5, "RPBE": 7.4}, "spread_in_decades": 0.8}]}, {"of": "Backwards from the path's end over the saddle. The molecule can desorb instead, so this doesn't rank gases by how readily they react.", "rates": [{"celsius": 400, "log10_per_second": {"r²SCAN+rVV10": null, "HSE06-D3(BJ)": 11.0, "rev-vdW-DF2": null, "RPBE": null}}]}]}, "notes": ["The search met a form of the surface 0.07 eV below the one that it began from, and energies count from the lower. A state that doesn't share that form may be too high by about as much.", "Some of this surface's bare mixed dimers have Si up, as a row's tilts were started alternating. ", "HSE06-D3(BJ)'s values are less sure, since the program warned of the surface before the step, the saddle, the path's end and the surface after the step (dispersion reference change)."], "states": {"about": "All of these are r²SCAN+rVV10's, unless a key names another method. An atom's number is its place in the cell, and a bonded neighbour is any atom within about 1.3 times the sum of the covalent radii, which at a saddle can be a mere contact. Energies count from the surface before the step, with any arriving gas far away. An imaginary wavenumber is from DFT's curvature along a direction that the optimiser's model gave, so its size is a lower limit. Stiff vibrations are the harmonic ones above 1300 cm⁻¹, of the atoms around the reacting bonds alone. Bader's charges are left out where their basins were doubtful, and on a slab with covalent bonds between like atoms, where their signs can mislead. Löwdin's are on another scale, and are too positive by the electrons that their orbitals miss, as their mean shows. A slab's gap and edges are those of the whole thin slab at its k-points, surface states and underside included, so they aren't the material's own. Those points omit Γ, so they can overstate even the slab's gap, and serve only to compare states. Where a molecule has no bound empty level, its LUMO is a state of its box. The dipole is the whole cell's, and is positive where its positive end is on top.", "in_order": [{"state": "the surface before the step", "is": "a minimum", "energy_eV": 0.0, "lengths_Å": {"Cl146–H145": 3.9, "Ge12–H145": 1.53, "Ge11–Cl146": 2.19}, "stiff_vibrations_per_cm": [2073], "bonded_neighbours_Å": {"Ge11": "Cl146 2.19, Si27 2.39, Ge23 2.43, Ge12 2.48", "Ge12": "H145 1.53, Ge24 2.42, Ge28 2.42, Ge11 2.48", "H145": "Ge12 1.53", "Cl146": "Ge11 2.19"}, "loewdin_charges_e": {"Ge11": 0.31, "Ge12": 0.1, "H145": 0.0, "Cl146": -0.27, "mean of all atoms": 0.03}, "gap_eV": {"r²SCAN+rVV10": 0.79, "HSE06-D3(BJ)": 1.18}, "band_edges_from_the_vacuum_eV": {"r²SCAN+rVV10": {"highest_filled": -5.39, "lowest_empty": -4.6}, "HSE06-D3(BJ)": {"highest_filled": -5.54, "lowest_empty": -4.37}}, "dipole_e_Å": -0.39}, {"state": "the path's start", "is": "a minimum", "energy_eV": 0.07, "lengths_Å": {"Cl146–H145": 3.91, "Ge12–H145": 1.53, "Ge11–Cl146": 2.19}}, {"state": "the saddle", "is": "a saddle", "energy_eV": 1.71, "lengths_Å": {"Cl146–H145": 1.46, "Ge12–H145": 1.99, "Ge11–Cl146": 2.55}, "angles_deg": {"Ge12–H145–Cl146": 141, "Ge11–Cl146–H145": 72}, "imaginary_wavenumber_per_cm": 248, "bonded_neighbours_Å": {"Ge11": "Si27 2.38, Ge23 2.42, Ge12 2.51, Cl146 2.55", "Ge12": "Ge24 2.45, Ge28 2.46, Ge11 2.51", "H145": "Cl146 1.46", "Cl146": "H145 1.46, Ge11 2.55"}, "loewdin_charges_e": {"Ge11": 0.21, "Ge12": -0.12, "H145": 0.18, "Cl146": -0.11, "mean of all atoms": 0.03}, "gap_eV": {"r²SCAN+rVV10": 0.83, "HSE06-D3(BJ)": 1.21}, "dipole_e_Å": -0.22}, {"state": "the path's end", "is": "a minimum", "energy_eV": 1.64, "lengths_Å": {"Cl146–H145": 1.29, "Ge12–H145": 3.01, "Ge11–Cl146": 2.82}, "stiff_vibrations_per_cm": [2813], "bonded_neighbours_Å": {"Ge11": "Si27 2.38, Ge23 2.42, Ge12 2.53", "Ge12": "Ge24 2.49, Ge28 2.49, Ge11 2.53", "H145": "Cl146 1.29", "Cl146": "H145 1.29"}, "loewdin_charges_e": {"Ge11": 0.19, "Ge12": -0.14, "H145": 0.28, "Cl146": -0.06, "mean of all atoms": 0.03}, "gap_eV": {"r²SCAN+rVV10": 0.81, "HSE06-D3(BJ)": 1.2}, "dipole_e_Å": -0.01}, {"state": "the surface after the step", "is": "a minimum", "bonded_neighbours_Å": {"Ge11": "Si27 2.46, Ge23 2.50, Ge12 2.51", "Ge12": "Ge24 2.40, Ge28 2.41, Ge11 2.51"}, "loewdin_charges_e": {"Ge11": -0.11, "Ge12": 0.22, "mean of all atoms": 0.03}, "gap_eV": {"r²SCAN+rVV10": 0.77, "HSE06-D3(BJ)": 1.15}, "band_edges_from_the_vacuum_eV": {"r²SCAN+rVV10": {"highest_filled": -5.24, "lowest_empty": -4.47}, "HSE06-D3(BJ)": {"highest_filled": -5.37, "lowest_empty": -4.22}}, "dipole_e_Å": -0.21}, {"state": "the leaving gas", "is": "a molecule of HCl", "lengths_Å": {"Cl146–H145": 1.28}, "stiff_vibrations_per_cm": [2973], "bonded_neighbours_Å": {"H145": "Cl146 1.28", "Cl146": "H145 1.28"}, "loewdin_charges_e": {"H145": 0.28, "Cl146": -0.19, "mean of all atoms": 0.05}, "homo_lumo_gap_eV": {"r²SCAN+rVV10": 7.77, "HSE06-D3(BJ)": 8.29}}]}, "structures": {"about": "Positions in Å of the reacting groups and the atoms that hold them, with the vacuum along +z. The slab is periodic in its plane, so two bonded atoms may be printed a cell apart. The minima and saddles are r²SCAN+rVV10's.", "the path's start": "Ge11 8.34 7.75 15.27; Ge12 10.82 7.73 15.39; Ge23 7.81 5.64 14.18; Ge24 11.51 5.78 14.13; Si27 7.84 9.76 14.06; Ge28 11.48 9.59 13.99; H145 11.41 7.80 16.80; Cl146 7.53 7.83 17.30", "the saddle": "Ge11 8.53 7.74 15.03; Ge12 10.97 7.74 15.63; Ge23 7.78 5.60 14.18; Ge24 11.53 5.84 14.17; Si27 7.82 9.79 14.06; Ge28 11.49 9.53 14.03; H145 9.78 7.83 17.22; Cl146 8.36 7.87 17.57", "the path's end": "Ge11 8.64 7.73 15.01; Ge12 11.05 7.75 15.78; Ge23 7.79 5.62 14.18; Ge24 11.52 5.89 14.19; Si27 7.84 9.77 14.05; Ge28 11.48 9.48 14.04; H145 8.94 7.93 17.92; Cl146 7.68 7.89 17.65"}, "notes_on_the_results": {"doubts": ["A bare Si–Ge dimer tilts the other way in one of the two states of the barrier, the reaction energy before anything leaves and the desorption energy of what leaves. "]}, "run_times": ["relaxations with the learned potential PET-MAD and D3(BJ) (146 atoms): 52 s on 8 vCPUs (AMD EPYC).", "r²SCAN+rVV10 relaxation in our DFT code, with the learned potential PET-MAD choosing the steps, 9 runs (144 to 146 atoms): 95 to 319 s each on 16 vCPUs (AMD EPYC, Intel Xeon).", "r²SCAN+rVV10 single point in our DFT code, with a search for lower electronic states, 17 runs (144 to 146 atoms): 150 to 1,173 s each on 16 vCPUs (AMD EPYC, Intel Xeon).", "search for the step's paths with the learned potential PET-MAD and D3(BJ), 2 runs (146 atoms): 1,521 to 1,654 s each on 16 vCPUs (AMD EPYC, Intel Xeon).", "r²SCAN+rVV10 search for saddles and their ends in our DFT code, with the learned potential PET-MAD choosing the steps, 2 runs (146 atoms): 1,717 to 2,018 s each on 16 vCPUs (AMD EPYC, Intel Xeon).", "r²SCAN+rVV10 relaxation of a molecule in our DFT code, with the learned potential PET-MAD choosing the steps, 2 runs (2 atoms): 15 to 26 s each on 8 vCPUs (AMD EPYC, Intel Xeon).", "r²SCAN+rVV10 single point of a molecule in our DFT code, with a search for lower electronic states, 2 runs (2 atoms): 21 s each on 8 vCPUs (AMD EPYC).", "rev-vdW-DF2 single point of a molecule in our DFT code, with a search for lower electronic states, 2 runs (2 atoms): 8 to 19 s each on 8 vCPUs (AMD EPYC).", "RPBE single point of a molecule in our DFT code, with a search for lower electronic states, 2 runs (2 atoms): 5 to 12 s each on 8 vCPUs (AMD EPYC).", "HSE06-D3(BJ) single point of a molecule in our DFT code, with a search for lower electronic states, 2 runs (2 atoms): 9 to 20 s each on 8 vCPUs (AMD EPYC).", "rev-vdW-DF2 single point in our DFT code, with a search for lower electronic states, 2 runs (146 atoms): 161 to 250 s each on 16 vCPUs (AMD EPYC, Intel Xeon).", "RPBE single point in our DFT code, with a search for lower electronic states, 2 runs (146 atoms): 138 to 178 s each on 16 vCPUs (AMD EPYC, Intel Xeon).", "HSE06-D3(BJ) single point in our DFT code, with a search for lower electronic states (146 atoms): 41 s on one H200.", "rev-vdW-DF2 single points on 3 structures in our DFT code, with a search for lower electronic states, 2 runs (146 atoms): 436 to 584 s each on 16 vCPUs (AMD EPYC, Intel Xeon).", "RPBE single points on 3 structures in our DFT code, with a search for lower electronic states, 2 runs (146 atoms): 345 to 607 s each on 16 vCPUs (AMD EPYC).", "HSE06-D3(BJ) single points on 3 structures in our DFT code, with a search for lower electronic states (146 atoms): 81 s on one H200.", "r²SCAN+rVV10 force constants by finite differences in our DFT code, 7 runs (144 to 146 atoms): 920 to 3,517 s each on 16 vCPUs (AMD EPYC, Intel Xeon).", "r²SCAN+rVV10 force constants by finite differences in our DFT code, 2 runs (2 atoms): 19 to 37 s each on 8 vCPUs (AMD EPYC).", "HSE06-D3(BJ) single point in our DFT code, with a search for lower electronic states (146 atoms): 1,310 s on 16 vCPUs (AMD EPYC).", "HSE06-D3(BJ) single points on 3 structures in our DFT code, with a search for lower electronic states (146 atoms): 3,490 s on 16 vCPUs (AMD EPYC)."]}